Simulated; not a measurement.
{"formula": "Ag2CoV2Te6", "space_group": "C2/m", "property": "magnetic ground state among collinear orders", "method": {"name": "r²SCAN+rVV10", "program": "dft", "known_error": "On metals of V to Ni other than oxides and halides in our tests, it told rightly whether a magnet has a net moment or is an antiferromagnet in 82 of 96, made strong magnets' net moments 14% too large on average, and gave moments to 13 of 22 that have no magnetic order. Its competing phases and elements may have used any of our builds. Put on one zero, their energies agreed within 0.13 meV per atom in nine of ten, but about one magnetic run in fifty ended in another state."}, "notes": ["The moments are spins alone, and a site's is that within a sphere whose radius is about 0.4 of its atom's shortest bond.", "A label such as Te1 counts that element's sites, in the structure's order.", "The values with spin–orbit coupling rest on a further run, with no atom moved and the spins started along c. All the others leave it out.", "The polarisation is averaged over about 0.1 eV.", "Moments that are too large can reverse the polarisation's sign, as they do in iron.", "In our tests, without rVV10, r²SCAN made most magnetic metals' net moments too large, a few by over half. A weak moment can be several times too large, and even a large one may not be real."], "caution": "Some of these results are doubtful; see the notes after them.", "structure": {"cell": {"a": 6.618, "b": 11.197, "c": 7.709, "beta": 87.26}, "sites": [["Ag", "4g", 0, 0.1346, 0], ["Co", "2c", 0, 0, 0.5], ["V", "4h", 0, 0.3536, 0.5], ["Te", "4i", 0.2936, 0, 0.7206], ["Te", "8j", 0.166, 0.1656, 0.309]], "relaxed_in": "r²SCAN+rVV10", "starting_structure": "a calculated one from the Alexandria database"}, "values": {"magnetic_order": "ferromagnetic", "kind_of_order_is_decided_in_this_method": false, "net_moment_μB_per_formula_unit": 4.0, "magnetisation_T": 0.16, "site_moments_μB": {"Co": 0.46, "V": 1.98, "Te1": -0.13, "Te2": -0.08}, "spin_polarisation_at_fermi_level_percent": 34, "with_spin_orbit": {"sizes_of_spin_moments_μB": {"Co": 0.45, "V": 1.97}, "net_spin_moment_μB_per_formula_unit": 3.88}, "without_it_on_the_same_k_points": {"sizes_of_spin_moments_μB": {"Co": 0.43, "V": 1.96}, "net_spin_moment_μB_per_formula_unit": 3.79}, "list_of_orders": [{"order": "parallel spins", "energy_meV_per_magnetic_atom": 0}, {"order": "spins opposed in none of the V–V pairs at 3.28 Å, none of the Co–V pairs at 3.96 Å and all of the Co–Co pairs at 7.71 Å", "energy_meV_per_magnetic_atom": 1.0}, {"order": "spins opposed in none of the V–V pairs at 3.28 Å, all of the Co–V pairs at 3.96 Å and none of the Co–Co pairs at 7.71 Å", "energy_meV_per_magnetic_atom": 22}, {"order": "spins opposed in all of the V–V pairs at 3.28 Å, none of the Co–V pairs at 3.96 Å and all of the Co–Co pairs at 7.71 Å (0.2 μB on Co)", "energy_meV_per_magnetic_atom": 96}]}, "ground_state": {"method": "r²SCAN+rVV10", "program": "dft", "energy_above_hull_meV_per_atom": 132}, "notes_on_the_results": {"notes": ["By their coarse meshes of k-points, the list's energies can be several meV off.", "The magnetic order is undecided, since the lowest states are too close to rank with confidence. One of them has opposed spins and no net moment, and the values are for another.", "This is the lowest state found from 25 collinear starts. The list's distances and energies, per Co or V atom, are from rougher runs with fewer k-points, on the structure relaxed from parallel spins. With the full k-points, and relaxed only where that promised a gain, the best other state lies 0.9 meV per Co or V atom higher. The list leaves out further states, from +22 up."]}}